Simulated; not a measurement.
{"formula": "SmCu4Ag", "space_group": "F-43m", "property": "surface energy and work function", "of": {"face": "(1 1 0)", "terminations": ["SmCu2Ag, with 2 Cu at 1.26 Å beneath it as cut", "2 Cu, with SmCu2Ag at 1.26 Å beneath it as cut"]}, "method": {"name": "r²SCAN on a slab", "program": "our DFT code", "known_error": "In our r²SCAN tests, work functions were 0.2 eV too low on average and up to 0.7 (37 faces of 16 crystals), and five elements' mean surface energies within 21% of measurement; compounds' are untested."}, "notes": ["The surface stress is rough: in our test on one face of a metal, it went from 0.8 to 1.9 N/m with the mesh and the thickness.", "The cut breaks 19.4 Cu–Ag (2.96 Å), 19.4 Sm–Cu (2.96 Å), 16.7 Cu–Cu (2.49 to 2.55 Å) and 5.6 Sm–Ag (3.09 Å) bonds per nm², for the two new faces together.", "The slab's two sides differ, so its energy and stress are their means, and any pair of numbers is in the order of the terminations.", "The slab is bare and stoichiometric. A learned potential (PET-OMat) chose its cut and starting positions, from which r²SCAN relaxed it, with its middle held. A reconstruction may have been missed, and no other thickness was tried.", "The remaining notes are on the crystal's structure and ground state.", "Sm is calculated as trivalent, with its 4f electrons held in the core, so their moment and levels are left out. Its PAW file is pslibrary's, regenerated with an added f projector that was set by agreement with VASP."], "structure": {"cell": {"a": 7.137}, "sites": [["Sm", "4a", 0, 0, 0], ["Cu", "16e", 0.6234, 0.6234, 0.6234], ["Ag", "4c", 0.25, 0.25, 0.25]], "relaxed_in": "r²SCAN", "starting_structure": "a calculated one from the Materials Project", "slab": {"atoms": 30, "thickness_A": 12.6, "surface_cell": {"a": 5.05, "b": 7.14, "gamma": 90.0}}}, "values": {"mean_surface_energy_J_per_m2": 1.57, "work_function_eV": [3.14, 4.3], "mean_tensile_surface_stress_averaged_over_directions_N_per_m": 1.0, "outer_atoms_move_out_from_slab_middle_A": [{"Sm": -0.01, "Cu": -0.14, "Ag": -0.21}, {"Cu": -0.15}]}, "ground_state": {"method": "r²SCAN", "program": "our DFT code", "energy_above_hull_meV_per_atom": 0, "magnetic_order_without_4f_moments": "none"}, "notes_on_the_results": {"notes": ["Another cut of this face gives 1.55 J/m².", "Another cut of this face gives 1.54 J/m²."]}, "run_times": {"this_property": ["The learned potential PET-OMat, first guess at the structure, which DFT may not use (6 atoms): 10 s on 4 vCPUs (AMD EPYC).", "The learned potential PET-OMat, screening and relaxations of candidate slabs, 3 runs (at most 112 atoms): from 57 s (1 face) to 2.6 min (7 faces) on 16 vCPUs (AMD EPYC), summing to 4.5 min.", "Our DFT code, r²SCAN relaxation in a fixed cell, 3 runs (cell with vacuum, 4 steps): from 23 s (24 atoms, 64 k-points) to 62 s (30 atoms, 48 k-points) on 16 vCPUs (AMD EPYC), summing to 2.0 min.", "Our DFT code, r²SCAN relaxation in a fixed cell (48 atoms, 32 k-points, cell with vacuum, 4 steps): 6 s on one H100 GPU.", "Our DFT code, r²SCAN single point, 5 runs: from 53 s (6 atoms, 1,936 k-points) to 3.4 min (48 atoms, 66 k-points, cell with vacuum) on 4 vCPUs, summing to 10 min.", "Our DFT code, r²SCAN single point, 2 runs: 58 s (12 atoms, 1,254 k-points) and 97 s (30 atoms, 88 k-points, cell with vacuum) on 16 vCPUs (AMD EPYC).", "Our DFT code, r²SCAN relaxation in a fixed cell, 4 runs (cell with vacuum, 4 steps): from 41 s (48 atoms, 36 k-points) to 2.5 min (60 atoms, 24 k-points) on 16 vCPUs (AMD EPYC), summing to 5.0 min.", "Our DFT code, r²SCAN single point, 6 runs: from 41 s (12 atoms, 1,216 k-points) to 3.2 min (60 atoms, 48 k-points, cell with vacuum) on 16 vCPUs (AMD EPYC), summing to 8.3 min.", "Our DFT code, r²SCAN single point (6 atoms, 2,299 k-points): 92 s on 4 vCPUs (AMD EPYC).", "Together these used 6.8 vCPU-hours and 6 s of an H100.", "These runs were for 8 cuts of its faces together."]}}